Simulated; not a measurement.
{"formula": "BaMnGe2S6", "space_group": "C2/c", "property": "band gap", "method": {"name": "HSE06, without phonons or spin–orbit coupling", "program": "dft", "known_error": "In our tests on eight chalcogenides of divalent manganese, HSE06 missed the measured gap by 0.3 eV on average, and was about 1 eV too narrow in the one oxide."}, "notes": ["Whether the gap is direct is judged in the zone of the magnetic cell, which is twice as large as the crystal's primitive cell and folds its bands.", "The remaining notes are on the crystal's structure and ground state.", "r²SCAN can choose the wrong magnetic order, or give one to a crystal that really has none."], "values": {"band_gap_eV": 2.33, "gap_type": "indirect", "least_direct_gap_eV": 2.59}, "structure": {"cell": {"a": 12.647, "b": 11.496, "c": 6.842, "beta": 108.01}, "sites": [["Ba", "4e", 0, 0.1956, 0.25], ["Mn", "4e", 0, 0.608, 0.25], ["Ge", "8f", 0.2174, 0.0929, 0.7749], ["S", "8f", 0.1026, 0.4297, 0.129], ["S", "8f", 0.1311, 0.0285, 0.0011], ["S", "8f", 0.1573, 0.2688, 0.6886]], "relaxed_in": "r²SCAN", "starting_structure": "a calculated one from the Alexandria database"}, "ground_state": {"method": "r²SCAN", "program": "dft", "energy_above_hull_meV_per_atom": 48, "band_gap_eV": 1.42, "magnetic_order": "antiferromagnetic"}, "run_times": {"this_property": ["HSE06 single point with band energies (40 atoms, 6 k-points, bands at 6 k-points, spin-polarised): 76 s on 32 vCPUs (AMD EPYC)."]}}